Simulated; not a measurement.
{"formula": "BaCo(CO3)F2", "space_group": "P6_3", "property": "infrared spectrum", "method": {"name": "r²SCAN+U (U = 2.3 eV on Co), from the harmonic vibrations at Γ and the Born charges, with those charges from Berry phases, and with the electronic permittivity in HSE06", "program": "dft", "known_error": "In our tests of r²SCAN on 200 measured infrared and Raman lines of 41 crystals, half of the frequencies were within 1.6% and nine in ten within 7%, soft ones worst, but no intensity was compared with a measurement; none of those tests was on a magnet."}, "notes": ["In our tests HSE06's electronic permittivity was 5% below the measured one in MnO, and 7 to 25% below PBEsol+U's in four oxides.", "By symmetry, the optical modes are 8E2, seen in Raman spectra alone; 7A + 7E1, seen in both Raman and infrared spectra; and 8B, seen in neither.", "Only a few kinds of bond are examined in naming a mode's motion, so it may also stretch others.", "The magnetic order has less symmetry than the atoms, and the modes are averaged over its domains, so any splitting that it causes is left out.", "The lines are at their harmonic, transverse frequencies. Stability away from Γ wasn't calculated. Intensities are areas, averaged over directions and for a mole of the formula as it's written. A relative one has the largest as 100, and is null where symmetry forbids the line. Brackets give the direction of the field that is absorbed. Only the main shares of the kinetic energy are given.", "The remaining notes are on the crystal's structure and ground state.", "In our tests on oxides, the gap in r²SCAN with a U missed measured ones by 0.5 eV on average, and was about as often too wide as too narrow.", "r²SCAN+U can choose the wrong magnetic order, or give one to a crystal that really has none.", "With a U, an order of the d orbitals can distort a crystal far more than it really does."], "values": {"infrared_active_lines": 14, "strongest_line_cm-1": 1459, "its_intensity_km_per_mol": 2901, "total_intensity_km_per_mol": 4269, "highest_polar_longitudinal_frequency_cm-1": 1545, "lines": [{"frequency_cm-1": 68, "symmetry": "E2", "relative_intensity": null, "raman_active": true, "kinetic_energy": "Ba 92%"}, {"frequency_cm-1": 92, "symmetry": "E2", "relative_intensity": null, "raman_active": true, "kinetic_energy": "Co 49%, O 36%"}, {"frequency_cm-1": 101, "symmetry": "E1 (⊥ c)", "relative_intensity": 6, "raman_active": true, "kinetic_energy": "Ba 53%, Co 20%, O 15%"}, {"frequency_cm-1": 111, "symmetry": "B", "relative_intensity": null, "raman_active": false, "kinetic_energy": "Ba 36%, Co 30%, F 17%"}, {"frequency_cm-1": 125, "symmetry": "E2", "relative_intensity": null, "raman_active": true, "kinetic_energy": "F 77%, O 16%"}, {"frequency_cm-1": 126, "symmetry": "A (∥ c)", "relative_intensity": 4, "raman_active": true, "kinetic_energy": "Ba 53%, O 16%, Co 15%"}, {"frequency_cm-1": 126, "symmetry": "B", "relative_intensity": null, "raman_active": false, "kinetic_energy": "Ba 59%, Co 23%"}, {"frequency_cm-1": 167, "symmetry": "E1 (⊥ c)", "relative_intensity": 8, "raman_active": true, "kinetic_energy": "F 70%, O 16%"}, {"frequency_cm-1": 178, "symmetry": "E1 (⊥ c)", "relative_intensity": 0, "raman_active": true, "kinetic_energy": "F 57%, O 41%"}, {"frequency_cm-1": 221, "symmetry": "A (∥ c)", "relative_intensity": 2, "raman_active": true, "kinetic_energy": "O 50%, Co 31%"}, {"frequency_cm-1": 221, "symmetry": "E2", "relative_intensity": null, "raman_active": true, "kinetic_energy": "O 53%, F 41%"}, {"frequency_cm-1": 235, "symmetry": "E2", "relative_intensity": null, "raman_active": true, "kinetic_energy": "F 69%, O 28%"}, {"frequency_cm-1": 236, "symmetry": "B", "relative_intensity": null, "raman_active": false, "kinetic_energy": "O 63%, C 17%", "motion": "shifts CO₃ groups"}, {"frequency_cm-1": 254, "symmetry": "E1 (⊥ c)", "relative_intensity": 3, "raman_active": true, "kinetic_energy": "F 44%, O 42%"}, {"frequency_cm-1": 272, "symmetry": "A (∥ c)", "relative_intensity": 0, "raman_active": true, "kinetic_energy": "O 56%, F 40%"}, {"frequency_cm-1": 282, "symmetry": "B", "relative_intensity": null, "raman_active": false, "kinetic_energy": "O 72%, F 25%", "motion": "turns CO₃ groups"}, {"frequency_cm-1": 285, "symmetry": "E2", "relative_intensity": null, "raman_active": true, "kinetic_energy": "O 47%, Co 43%"}, {"frequency_cm-1": 287, "symmetry": "E1 (⊥ c)", "relative_intensity": 11, "raman_active": true, "kinetic_energy": "O 50%, Co 36%"}, {"frequency_cm-1": 367, "symmetry": "A (∥ c)", "relative_intensity": 3, "raman_active": true, "kinetic_energy": "F 51%, O 37%", "motion": "stretches Co–F"}, {"frequency_cm-1": 391, "symmetry": "B", "relative_intensity": null, "raman_active": false, "kinetic_energy": "F 63%, O 23%", "motion": "stretches Co–F"}, {"frequency_cm-1": 417, "symmetry": "A (∥ c)", "relative_intensity": 6, "raman_active": true, "kinetic_energy": "F 76%, Co 21%", "motion": "stretches Co–F"}, {"frequency_cm-1": 450, "symmetry": "B", "relative_intensity": null, "raman_active": false, "kinetic_energy": "F 72%, Co 26%", "motion": "stretches Co–F"}, {"frequency_cm-1": 740, "symmetry": "E1 (⊥ c)", "relative_intensity": 2, "raman_active": true, "kinetic_energy": "O 93%", "motion": "bends CO₃ groups"}, {"frequency_cm-1": 740, "symmetry": "E2", "relative_intensity": null, "raman_active": true, "kinetic_energy": "O 93%", "motion": "bends CO₃ groups"}, {"frequency_cm-1": 829, "symmetry": "A (∥ c)", "relative_intensity": 3, "raman_active": true, "kinetic_energy": "C 78%, O 22%", "motion": "bends CO₃ groups"}, {"frequency_cm-1": 838, "symmetry": "B", "relative_intensity": null, "raman_active": false, "kinetic_energy": "C 76%, O 24%", "motion": "bends CO₃ groups"}, {"frequency_cm-1": 1101, "symmetry": "B", "relative_intensity": null, "raman_active": false, "kinetic_energy": "O 100%", "motion": "stretches C–O symmetrically"}, {"frequency_cm-1": 1101, "symmetry": "A (∥ c)", "relative_intensity": 0, "raman_active": true, "kinetic_energy": "O 100%", "motion": "stretches C–O symmetrically"}, {"frequency_cm-1": 1459, "symmetry": "E1 (⊥ c)", "relative_intensity": 100, "raman_active": true, "kinetic_energy": "C 74%, O 26%", "motion": "stretches C–O antisymmetrically"}, {"frequency_cm-1": 1462, "symmetry": "E2", "relative_intensity": null, "raman_active": true, "kinetic_energy": "C 74%, O 26%", "motion": "stretches C–O antisymmetrically"}]}, "structure": {"cell": {"a": 4.866, "c": 9.827}, "sites": [["Ba", "2a", 0, 0, 0], ["Co", "2b", "1/3", "2/3", 0.248], ["C", "2b", "1/3", "2/3", 0.7585], ["O", "6c", 0.1082, 0.3768, 0.7583], ["F", "2b", "1/3", "2/3", 0.0482], ["F", "2b", "1/3", "2/3", 0.4575]], "relaxed_in": "r²SCAN+U (U = 2.3 eV on Co)", "starting_structure": "a calculated one from the Open Quantum Materials Database"}, "ground_state": {"method": "r²SCAN+U", "program": "dft", "energy_above_hull_meV_per_atom": 11, "magnetic_order": "antiferromagnetic"}, "notes_on_the_results": {"notes": ["The Born charges, as means over directions and each element's atoms, are 2.76 for Ba, 2.19 for Co, 2.31 for C, −1.60 for O and −1.23 for F. A line's dipole needn't follow from the mean Born charges, since their principal values run from 0.50 to 3.21 for C and from −2.57 to −0.85 for O.", "The remaining notes are on the crystal's structure and ground state.", "The crystal's relaxation began in space group P6_3/m with 16 atoms in the primitive cell, and didn't keep that symmetry."]}, "run_times": {"this_property": ["r²SCAN+U finite-difference Γ-point phonons with their ground state (32 atoms, 24 k-points, spin-polarised): 35 min on 16 vCPUs (Intel Xeon).", "r²SCAN+U single point with Berry-phase polarisation, 49 runs (32 atoms, 45 k-points, spin-polarised): 26 to 85 s each on 16 vCPUs, summing to 43 min.", "HSE06 single point (32 atoms, 12 k-points, spin-polarised): 5.8 min on 16 vCPUs (AMD EPYC).", "HSE06 DFPT permittivity and Born charges with their ground state (32 atoms, 12 k-points, further k-points of its own for the field's response, spin-polarised): 6.4 min on 32 vCPUs (Intel Xeon).", "Together these used 26 vCPU-hours."]}}